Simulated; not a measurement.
{"formula": "AlSiP3", "space_group": "Pnma", "property": "elastic stiffness", "method": {"name": "r²SCAN, from the stresses under strains of about 1% with the atoms relaxed, at 0 K", "program": "dft", "known_error": "In our tests of r²SCAN on semiconductors and insulators without moments, the bulk modulus was typically 6% from the measured one (167 crystals), and the shear modulus 4%, mostly too high (57)."}, "notes": ["The constants are the independent ones, in Voigt's notation, with x along a and y in the plane of a and b.", "The first three moduli are a polycrystal's, as Hill's means of Reuss's and Voigt's bounds, and they give the sound speeds and the Debye temperature. The hydrostatic bulk modulus is a single crystal's, in the limit of zero pressure. The minimum conductivity is Cahill's estimate of what vibrations alone would carry in the same solid fully disordered, at high temperature, and isn't the crystal's.", "An elastically stable crystal can still have unstable vibrations."], "structure": {"cell": {"a": 5.886, "b": 9.886, "c": 6.114}, "sites": [["Al", "4a", 0, 0, 0], ["Si", "4c", 0.0001, 0.25, 0.4378], ["P", "4c", 0.1136, 0.25, 0.0878], ["P", "8d", 0.1101, 0.0588, 0.6068]], "relaxed_in": "r²SCAN", "starting_structure": "a measured one from the Crystallography Open Database"}, "values": {"bulk_modulus_GPa": 91.7, "shear_modulus_GPa": 68.3, "young_modulus_GPa": 164, "poisson_ratio": 0.2, "elastically_stable": true, "elastic_constants_GPa": {"C11": 205, "C12": 40.2, "C13": 53.2, "C22": 211, "C23": 40.1, "C33": 150, "C44": 68.2, "C55": 71.4, "C66": 61.0}, "density_g_per_cm3": 2.76, "hydrostatic_bulk_modulus_GPa": 90.8, "bulk_modulus_bounds_GPa": [90.8, 92.6], "shear_modulus_bounds_GPa": [67.6, 69.0], "universal_anisotropy_index": 0.12, "bulk_over_shear_modulus": 1.34, "young_moduli_along_x_y_z_GPa": [183, 197, 132], "linear_compressibilities_along_x_y_z_per_TPa": [3.01, 3.27, 4.73], "longitudinal_sound_speed_km_per_s": 8.13, "transverse_sound_speed_km_per_s": 4.97, "mean_sound_speed_km_per_s": 5.49, "debye_temperature_K": 626, "minimum_lattice_thermal_conductivity_W_per_m_K": 1.5}, "ground_state": {"method": "r²SCAN", "program": "dft", "energy_above_hull_meV_per_atom": 12, "magnetic_order": "none"}, "notes_on_the_results": {"notes": ["The remaining notes are on the crystal's structure and ground state.", "At its size, the gap in r²SCAN is typically 20 to 40% too narrow, by our tests, and can be under half the real one."]}, "run_times": {"this_property": ["r²SCAN relaxation in a fixed cell for the elastic constants, 6 runs (20 atoms, 150 k-points): from 40 s to 1.8 min (both of those: 4 steps) on 4 vCPUs, summing to 6.9 min."]}}